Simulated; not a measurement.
{"formula": "MnUSe4", "space_group": "P2/m", "property": "electric field gradients and quadrupole couplings", "method": {"name": "r²SCAN+rVV10", "program": "dft", "known_error": "In our tests on 74 crystals, none a known magnet or with a U, 83 quadrupole couplings lay typically 10% from the measured ones, but small ones can be far off, and in four salts with nearly degenerate d orbitals Fe's Mössbauer splittings were mostly 1.6 to 3 times too large."}, "notes": ["The gradients are for atoms at rest. Vzz is the tensor's principal value of largest size. A coupling is the size of eQVzz/h, for the isotope's tabulated quadrupole moment Q (Stone, IAEA, INDC(NDS)-0833, 2021). A site's number counts its element's sites in the structure's order.", "Spin–orbit coupling is left out, which can move the gradients at and beside U. In our tests it moved some heavy elements' by next to nothing, and Bi's in Bi₂Se₃ by over half.", "The gradients are those of the magnetic state, whose order, uneven filling of the orbitals or slight distortion can give a site a gradient or an asymmetry that the structure's symmetry forbids. Where it makes a site's atoms differ, the largest is given. An NQR line leaves out the hyperfine field of that order, which would split it.", "The remaining notes are on the crystal's structure and ground state.", "A partly filled 5f shell has several states in r²SCAN, and a calculation can end in one that is up to 0.1 eV per atom above the lowest, with another gap and another ranking of the magnetic orders.", "The ground state's moments on uranium are the spins alone, without the orbital moments that spin–orbit coupling brings. The real moments on uranium, and their order, may be quite different, or they may vanish.", "r²SCAN puts the filled 5f levels of uranium too high and the empty ones too low, which can close a gap, and then makes its magnetic order unreliable.", "Without a U, r²SCAN+rVV10 can turn an insulating sulfide or selenide with moments into a metal, as r²SCAN did GaV₄S₈ in our tests, though most such metals had no gap in HSE06 either.", "r²SCAN+rVV10 can give a metal moments that are too large, or that the real one lacks, and can choose the wrong order."], "caution": "Some of these results are doubtful; see the notes after them.", "structure": {"cell": {"a": 6.393, "b": 3.947, "c": 6.155, "beta": 88.55}, "sites": [["Mn", "1a", 0, 0, 0], ["U", "1e", 0.5, 0.5, 0], ["Se", "2m", 0.3106, 0, 0.2555], ["Se", "2n", 0.1551, 0.5, 0.7584]], "relaxed_in": "r²SCAN+rVV10", "starting_structure": "a calculated one from the Alexandria database"}, "values": {"sites": {"Mn": {"Vzz_1e21_V_per_m2": 0.43, "asymmetry": 0.67, "Vzz_axis": "at 56° to its shortest bond (to Se)", "isotope": "55Mn", "quadrupole_coupling_size_MHz": 3.47, "highest_NQR_line_MHz": 0.969}, "U": {"Vzz_1e21_V_per_m2": null}, "Se1": {"Vzz_1e21_V_per_m2": 15.4, "asymmetry": 0.26}, "Se2": {"Vzz_1e21_V_per_m2": -15.0, "asymmetry": 0.64}}}, "ground_state": {"method": "r²SCAN+rVV10", "program": "dft", "energy_above_hull_meV_per_atom": 92, "magnetic_order": "ferromagnetic"}, "notes_on_the_results": {"notes": ["In 10²¹ V/m², Vzz comes out as +9.96 (asymmetry 0.71) at U. That isn't given as a value, since the f shell may be partly filled, and this calculation can't be relied on for which of its orbitals are filled.", "At Mn, a coarser mesh of k-points changes the gradient by 8%.", "By Löwdin's projections, Mn's d orbitals hold 5.37 electrons, and dxy + dx²−y² − (dxz + dyz)/2 − dz² is −0.01, with z along the axis of Vzz. These counts move charge from anions to cations, so they compare only between sites with like neighbours, and to about 0.03 electron. A positive imbalance makes Vzz more positive, but uneven p orbitals, which aren't counted, often outweigh it.", "At Se1 and Se2, a coarser mesh of k-points may change the gradient by up to a quarter, or by 0.04 × 10²¹ V/m² where it is small.", "The remaining notes are on the crystal's structure and ground state.", "The gap depends on the magnetic order: on the k-points of the final runs in r²SCAN+rVV10, an order with opposed spins at +16.5 meV per Mn or U atom has a gap of about 0.5 eV, where the given order has none."]}, "run_times": {"this_property": ["r²SCAN+rVV10 single point with electric field gradients, 2 runs (12 atoms, spin-polarised): 19 min (336 k-points) and 33 min (648 k-points) on 32 vCPUs.", "r²SCAN+rVV10 single point (12 atoms, 336 k-points, spin-polarised): 21 min on 32 vCPUs (Intel Xeon).", "Together these used 39 vCPU-hours."]}}